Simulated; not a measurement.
{"formula": "CdCr2S4", "space_group": "Fd-3m", "property": "sound speeds, the Debye temperature, and rough estimates of the thermal conductivity", "method": {"name": "Christoffel's equation for sound, starting from the crystal as relaxed in RPBE", "program": "dft", "run_in": "RPBE", "by_quantity": ["Debye temperature, longitudinal speed of sound, transverse speed of sound: RPBE, from the elastic constants"], "in_general": "The elastic constants, from strained cells in the ground state's own method, give the speeds and the Debye temperature. Cahill's model gives the conductivity of a glass, and Slack's formula a rough one for the crystal, with no scattering calculated and the anharmonicity guessed from Poisson's ratio. In our test on 51 measured crystals, with r²SCAN's elastic constants, Slack's was typically off by a factor of 2.6, either way. The ground state's own program gives the stresses. Our own scripts fit the elastic constants to them, and apply the published formulas."}, "values": {"longitudinal_sound_speed_of_a_polycrystal_in_km/s": 5.34, "shear_sound_speed_of_a_polycrystal_in_km/s": 2.78, "Debye_mean_of_the_sound_speeds_in_km/s": 3.09, "highest_sound_speed_in_any_direction_in_km/s": 5.62, "lowest_sound_speed_in_any_direction_in_km/s": 2.3, "acoustic_impedance_of_a_polycrystal_in_MRayl": 21.6, "Debye_temperature_from_the_elastic_constants_in_K": 338, "least_lattice_thermal_conductivity_at_300_K_by_Cahill's_model_in_W/(m_K)": 0.74, "lattice_thermal_conductivity_at_300_K_by_Slack's_formula_in_W/(m_K)": 2.6}, "structure": {"origin_choice": 2, "cell": {"a": 10.43}, "sites": [["Cd", "8a", 0.125, 0.125, 0.125], ["Cr", "16d", 0.5, 0.5, 0.5], ["S", "32e", 0.2662, 0.2662, 0.2662]], "relaxed_in": "RPBE", "starting_structure": "a measured one from the Crystallography Open Database"}, "notes_on_the_results": {"notes": ["Sound, from the elastic constants by the DFT code's RPBE: in a polycrystal 5.34 km/s lengthwise and 2.78 in shear, from a bulk modulus of 73.6 GPa, a shear modulus of 31.3 GPa and a density of 4.03 g/cm³. Its acoustic impedance is 21.6 MRayl.", "The three waves' speeds in km/s are 5.03, 3.16 and 3.16 along a. Over all directions they range from 2.30 to 5.62.", "Debye temperature: 338 K, from a mean speed of 3.09 km/s, which is over the single crystal's directions and weights the slowest waves most.", "Cahill's model gives 0.74 W/(m K) at 300 K for the conductivity that its lattice would have as a glass, which is roughly the least that it could have.", "Slack's formula gives 2.6 W/(m K) at 300 K, for 14 atoms in the primitive cell and a Grüneisen parameter of 1.86, which is only guessed from Poisson's ratio, 0.31. No scattering of phonons was calculated."]}, "run_times": {"this_calculation": ["RPBE relaxation in a fixed cell for the elastic constants, 3 runs (14 atoms, 6×6×6 k-mesh, spin-polarised): from 5 s (1 step) to 29 s (4 steps) on 16 vCPUs (AMD EPYC), summing to 61 s."]}}